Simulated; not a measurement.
{"formula": "Zr4NiRu3", "space_group": "Pmmm", "property": "Mössbauer parameters", "of": {"nucleus": "99Ru"}, "method": {"name": "r²SCAN", "program": "dft", "known_error": "In our tests its isomer shifts missed 11 measured ones by 0.06 mm/s on average, of a range of 1.9."}, "notes": ["The parameters are for atoms at rest. Velocities are for the γ ray of 89.4 keV. The coupling is eQVzz, for the excited level's tabulated quadrupole moment Q of +231 mb (Stone, IAEA, INDC(NDS)-0833, 2021). A site's number counts its element's sites in the structure's order.", "The hyperfine field rests on the calculated magnetic order, leaves out its orbital and dipolar parts, which can be as large, and isn't given as a value. In our tests on two oxides, with parallel spins, it was 0.9 and 2.9 times the measured one.", "The isomer shift is against Ru metal, from the density at the nucleus by a straight line that is fitted to the measured shifts of 11 sites. Four of those are complex ions, which we calculated in salts of our own choice. We haven't compared this nucleus's calculated couplings with measured ones.", "The gradients are those of the magnetic state, whose order, uneven filling of the orbitals or slight distortion can give a site a gradient or an asymmetry that the structure's symmetry forbids.", "The remaining notes are on the crystal's structure and ground state.", "r²SCAN can give a metal moments that are too large, or that the real one lacks, and can choose the wrong order."], "caution": "Some of these results are doubtful; see the notes after them.", "structure": {"cell": {"a": 3.251, "b": 4.592, "c": 9.183}, "sites": [["Zr", "1a", 0, 0, 0], ["Zr", "1c", 0, 0, 0.5], ["Zr", "2r", 0, 0.5, 0.2474], ["Ni", "1f", 0.5, 0.5, 0], ["Ru", "1h", 0.5, 0.5, 0.5], ["Ru", "2s", 0.5, 0, 0.2491]], "relaxed_in": "r²SCAN", "starting_structure": "a calculated one from the Alexandria database"}, "values": {"sites": {"Ru1": {"isomer_shift_mm_per_s": -0.05, "quadrupole_coupling_mm_per_s": 0.06, "contact_hyperfine_field_T": null}, "Ru2": {"isomer_shift_mm_per_s": 0.05, "quadrupole_coupling_mm_per_s": -0.03, "contact_hyperfine_field_T": null}}, "mean_isomer_shift_mm_per_s": 0.01}, "ground_state": {"method": "r²SCAN", "program": "dft", "energy_above_hull_meV_per_atom": 50, "magnetic_order": "antiferromagnetic"}, "notes_on_the_results": {"notes": ["At Ru1, a coarser mesh of k-points changes the quadrupole coupling by 0.02 mm/s.", "So its gradient, in 10²¹ V/m², isn't given as a value: Vzz = +0.78 along b and η = 0.60.", "At Ru1 the calculation gives a contact hyperfine field of zero.", "At Ru2, a coarser mesh of k-points changes the quadrupole coupling by 0.01 mm/s.", "So its gradient, in 10²¹ V/m², isn't given as a value: Vzz = −0.33 along a and η = 0.26.", "At Ru2 the calculation gives a contact hyperfine field of zero.", "By Löwdin's projections, Ru1's d orbitals hold 7.44 electrons, and dxy + dx²−y² − (dxz + dyz)/2 − dz² is −0.01, with z along the axis of Vzz; Ru2's d orbitals hold 7.44 electrons, and dxy + dx²−y² − (dxz + dyz)/2 − dz² is +0.01, with z along the axis of Vzz. These counts move charge from anions to cations, so they compare only between sites with like neighbours, and to about 0.03 electron. A positive imbalance makes Vzz more positive, but uneven p orbitals, which aren't counted, often outweigh it."]}, "run_times": {"this_property": ["r²SCAN single point with electric field gradients, 2 runs (16 atoms, spin-polarised): 86 s (320 k-points) and 2.0 min (720 k-points) on 16 vCPUs (AMD EPYC).", "r²SCAN single point (16 atoms, 320 k-points, spin-polarised): 90 s on 16 vCPUs (AMD EPYC).", "Together these used 79 vCPU-minutes."]}}